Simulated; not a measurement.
{"formula": "FeTe2", "space_group": "Pnnm", "property": "relaxed structure and ground state", "method": {"name": "r²SCANh", "program": "dft", "in_general": "The crystal is relaxed with density functional theory in a plane-wave PAW code, using r²SCANh, a hybrid of r²SCAN with a tenth of exact exchange, with spin. DFT starts from a learned potential's guess (PET-MAD or PET-OMat) where that lies near the starting structure, and from the starting structure too where the guess goes far. A few collinear magnetic orders are tried wherever a moment survives, and the relaxation keeps the starting symmetry unless such an order lowers it. All this is at 0 K, for perfectly ordered crystals, without zero-point energy, spin–orbit coupling, a Hubbard U or long-range dispersion forces. Here r²SCAN relaxes each crystal first and searches its magnetic orders. r²SCANh then relaxes it again on a coarser k-mesh, and its energy is corrected to the usual mesh by the change that r²SCAN shows between the two. That leaves an error of about 2 meV per atom in an insulator, and up to 20 in a metal. Where both functionals give a crystal no moments and a gap of over 0.15 eV, and r²SCAN shows that the coarser mesh displaces its structure, that is corrected in the same way.", "caveats": ["If this gap lies between the filled and the empty d levels of Fe, a hybrid may overstate it, since in pyrite HSE06 sets such levels over 1 eV farther apart than GW does (Zhang and Jiang, 2021, Front. Chem. 9, 747972).", "Spin–orbit coupling, which is left out, may narrow this gap. In our tests on 257 tellurides, pooled over methods from PBE and r²SCAN to hybrids and G₀W₀, it took 0.2 eV off the gap in the median, and up to 0.6."]}, "values": {"volume_Å3_per_atom": 21.19, "density_g_per_cm3": 8.12, "formation_energy_eV_per_atom": 0.005, "band_gap_eV": 1.2, "least_direct_gap_eV": 1.59, "magnetic_order": "none"}, "structure": {"cell": {"a": 5.235, "b": 6.253, "c": 3.884}, "sites": [["Fe", "2a", 0, 0, 0], ["Te", "4g", 0.2196, 0.3655, 0]], "relaxed_in": "r²SCANh", "starting_structure": "a calculated one from the Materials Project", "before_relaxation": {"space_group": "Pnnm", "cell": {"a": 5.244, "b": 6.243, "c": 3.874}, "sites": [["Fe", "2a", 0, 0, 0], ["Te", "4g", 0.2243, 0.3628, 0]]}}, "notes_on_the_results": {"notes": ["Relaxed FeTe₂: space group Pnnm, 6 atoms in the primitive cell, 21.19 Å³ per atom, 8.12 g/cm³", "Neighbours: Fe has 6 Te (2 at 2.56 and 4 at 2.58 Å) [FeTe₆ octahedron, angles 82 to 98°]. Te has 3 Fe (1 at 2.56 and 2 at 2.58 Å) and 1 Te at 2.85 Å. The shortest Fe–Fe distance is 3.88 Å.", "Formation energy: 0.005 eV per atom, from ferromagnetic bcc Fe (space group Im-3m) and trigonal Te (space group P3_121).", "Magnetism: no moments. No lower state with moments came from a search in r²SCAN, or from a start with high spins in r²SCANh.", "r²SCAN had relaxed the crystal to 21.19 Å³ per atom.", "Band gap (r²SCANh): 1.20 eV, indirect, from a point near k = (0.3, 0, 0) to the zone-boundary point k = (0, 0.5, 0.5). The least direct gap is 1.59 eV, at a point near k = (0.2, 0, 0). If this gap lies between the filled and the empty d levels of Fe, a hybrid may overstate it, since in pyrite HSE06 sets such levels over 1 eV farther apart than GW does (Zhang and Jiang, 2021, Front. Chem. 9, 747972). Spin–orbit coupling, which is left out, may narrow this gap. In our tests on 257 tellurides, pooled over methods from PBE and r²SCAN to hybrids and G₀W₀, it took 0.2 eV off the gap in the median, and up to 0.6. On this structure r²SCAN's gap is 0.45 eV, and its least direct gap is 1.01 eV. Here k is in the reciprocal axes of the conventional cell."]}, "run_times": {"this_calculation": ["The learned potential PET-OMat, first guess at the structure, which DFT may not use (6 atoms): 9 s on 4 vCPUs (AMD EPYC).", "r²SCAN single point, 12 runs: from 5 s (6 atoms, 90 k-points) to 41 s (12 atoms, 5×5×5 k-mesh, spin-polarised, light settings) on 4 vCPUs (Intel Xeon), summing to 3.2 min.", "r²SCAN single point, 3 runs (spin-polarised): from 8 s (12 atoms, 112 k-points, light settings) to 19 s (12 atoms, 120 k-points, light settings) on 16 vCPUs, summing to 44 s.", "r²SCAN relaxation (6 atoms, 144 k-points, 6 steps): 14 s on 4 vCPUs (Intel Xeon).", "r²SCAN relaxation (6 atoms, 280 k-points, spin-polarised, 7 steps): 16 s on 16 vCPUs (Intel Xeon).", "r²SCANh single point, 3 runs (6 atoms): from 14 s (90 k-points) to 17 s (175 k-points) on 16 vCPUs, summing to 48 s.", "r²SCANh single point, 2 runs (6 atoms, 90 k-points): 46 s and 3.4 min (spin-polarised) on 16 vCPUs (Intel Xeon).", "PBEsol+U single point, 6 runs (6 atoms, 24 k-points, spin-polarised): 6 to 16 s each on 4 vCPUs (Intel Xeon), summing to 61 s.", "PBEsol+U search for the lowest filling of the orbitals (6 atoms, 24 k-points, spin-polarised, light settings): 17 s on 4 vCPUs (Intel Xeon).", "r²SCANh relaxation (6 atoms, 90 k-points, 6 steps): 36 s on 16 vCPUs (AMD EPYC).", "r²SCAN single point with band energies, 3 runs (6 atoms, 200 k-points): from 7 s (bands at 7 k-points) to 13 s (bands at 177 k-points) on 4 vCPUs (Intel Xeon), summing to 28 s.", "r²SCANh single point with band energies (6 atoms, 175 k-points, bands at 8 k-points): 19 s on 16 vCPUs (AMD EPYC).", "Together these used 2.2 vCPU-hours."]}}